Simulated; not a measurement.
{"formula": "Ca2(O2)Cl3", "space_group": "C2/m", "property": "orbital make-up of the electronic states", "method": {"name": "r²SCAN, with Löwdin's projections of the states", "program": "our DFT code", "known_error": "In our tests on 61 crystals, our DFT code and VASP agreed within 0.05 eV on a centre and 1 point on a share nine times in ten, but another choice of orbitals often changes a share by 10 to 60% of itself, and typically moves a centre by 0.1 eV, or by 0.3 for an early metal's d and 0.7 for a metal's p."}, "notes": ["Our DFT code projects the states on free atoms' orbitals, made orthogonal by Löwdin's method, and our own script averages over energy, so counts and shares are approximate.", "A shell's centre is the mean energy of the middle 80% of its filled states, over all its element's atoms, and its marks are the means around their 10% and 90% points. Its count includes its share of the bonds, so a formally empty shell has one too.", "What a shell has below the lowest energy that is counted, as in the 2s bands of N, O and F, is left out, so its count can be short.", "Energies are from the valence-band top, and states are counted down to −12 eV. A shell may have gaps between its marks, so its centre is a mean and needn't be a level. Weight in a distant band can pull a mark far out, and the centre too.", "The shares of the highest filled and the lowest empty state are means over any states that are degenerate with them. Those within 0.3 eV can differ, since a flatter band nearby can outweigh that state.", "The rest of the states lies in shells that aren't named, such as most elements' outer s, or in no orbital, as between the atoms. Most metals' empty p shells aren't projected on, so their neighbours' counts and shares take in part of that weight.", "The empty d shell of Ca is projected on for the shares, and not for the counts.", "The d shell of Ca is wide enough to take in part of the neighbours' states, so its weight in the filled states can be too high.", "The remaining notes are on the crystal's structure and ground state.", "Where the moments lie on non-metals, the gap in r²SCAN can be far narrower than a hybrid functional's.", "r²SCAN can choose the wrong magnetic order, or give one to a crystal that really has none."], "values": {"filled_shells": {"O 2p": {"electrons_per_atom": 4.2, "centre_eV": -3.84, "lower_mark_eV": -6.1, "upper_mark_eV": -0.2}, "Cl 3p": {"electrons_per_atom": 5.8, "centre_eV": -2.05, "lower_mark_eV": -2.9, "upper_mark_eV": -1.3}}, "shares_within_0.3_eV_of_the_valence_band_top_percent": {"O 2p": 86, "Ca 3d": 9, "Cl 3p": 4, "the rest": 1}, "shares_within_0.3_eV_of_the_conduction_band_bottom_percent": {"O 2p": 96, "Ca 3d": 1, "Cl 3p": 1, "the rest": 1}, "shares_of_the_highest_filled_state_percent": {"O 2p": 85, "Ca 3d": 8, "Cl 3p": 7, "the rest": 1}, "shares_of_the_lowest_empty_state_percent": {"O 2p": 96, "Ca 3d": 2, "Cl 3p": 1, "the rest": 2}}, "structure": {"cell": {"a": 12.357, "b": 4.091, "c": 6.174, "beta": 98.79}, "sites": [["Ca", "4i", 0.3793, 0, 0.6913], ["O", "4g", 0, 0.3364, 0], ["Cl", "2c", 0, 0, 0.5], ["Cl", "4i", 0.2613, 0, 0.2611]], "relaxed_in": "r²SCAN", "starting_structure": "a calculated one from the Alexandria database"}, "ground_state": {"method": "r²SCAN", "program": "our DFT code", "energy_above_hull_meV_per_atom": 71, "magnetic_order": "antiferromagnetic"}, "run_times": {"this_property": ["Our DFT code, r²SCAN single point with density of states, 2 runs (14 atoms, 4×4×4 k-mesh, 567-point k-mesh for the density of states, spin-polarised): 38 to 53 s each on 16 vCPUs (Intel Xeon).", "Of these, the runs added for the analysis of the shells (methods run: r²SCAN) used 10 vCPU-minutes.", "Of these, the runs added for the analysis of the band edges (methods run: r²SCAN) used 14 vCPU-minutes.", "A calculation may also rest on runs that weren't added for it."]}}